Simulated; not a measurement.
{"material": "amorphous Ti₀.₈Tb₀.₂O₁.₁₆N₀.₅ on GaN", "family": "amorphous insulators on GaN and silicon carbide", "design": {"channel": "GaN", "host": "Ti", "guest": "Tb", "share": 0.2, "nitrogen": 0.3}, "what": "one cell of amorphous Ti₀.₈Tb₀.₂O₁.₁₆N₀.₅", "formula": "Tb8Ti32N20O46", "method": "Quenched from the melt with the learned potential PET-MAD, which also gave the vibrations, and relaxed with its cell in r²SCAN (our DFT code). The gap with vibrations is from one snapshot, so its difference from the gap at rest is noisy. A gap is at Γ. It passes over one filled level for every 20 anions, and up to as many empty ones that are spread over fewer than ten atoms. The optical permittivity is from r²SCAN in VASP.", "check_against_measurements": {"summary": "Barriers for holes were compared with 18 photoemission values from three groups, mostly of simple oxides on GaN. A change of insulator within one group's values was 0.63 eV off, against 1.03 eV for predicting no change, but among the metal oxides alone it was hardly better than predicting no change. Barriers for electrons failed the same check (1.6 eV off, no better than no change), and oxynitrides, the interface's own dipole and the other properties are unchecked.", "properties": {"barrier for holes": {"bar": "missed, with an error in a change of 0.63 eV, where 0.5 was allowed and predicting no change gives 1.03", "least_change_taken_as_resolved": "0.65 eV"}}, "failed": {"barrier for electrons": "an error in a change of 1.63 eV, against a bar of 0.50 and 1.60 for predicting no change"}}, "known_limit": "Against 12 measured cases on GaN and SiC, ten of this method's conduction edges were within about 0.8 eV, as often high as low. MgO's was about 3 eV too low, and that of an oxide of Al and Ti 1.5 eV too high. So a change in the barrier for electrons between insulators was no better than predicting none. Where our DFT code holds a lanthanide's 4f shell in the core, it uses pslibrary's PAW files with an added f projector. That projector was set by agreement with VASP, so a repeat in VASP isn't wholly independent.", "caveats": ["The learned potential treated Tb as Y. DFT has Tb with its 4f shell in the core, so the edges leave out any 4f levels.", "By our own rule, a cell is partly crystallised if its cations' strongest Bragg peak is over half a perfect crystal's. Glassy ones have 0.15 to 0.4 of it, and some lie between.", "The hybrid's gaps of these glasses can miss those of real films by about 2 eV either way. Silica's is 9.9 eV against a measured 8.9 (Afanas'ev and Stesmans, 2000), and MgO's barriers on GaN are 2.3 eV for holes and 0.1 for electrons, against a measured 1.2 and 2.8 (Supardan and colleagues, 2019)."], "quench_ps": 13.8, "partly_crystallised": false, "gap_ev": {"r2scan": 2.657, "hse06": 3.559, "dielectric_dependent_pbe0": 3.695, "dielectric_dependent_pbe0_with_vibrations": 3.467}, "cations": {"Tb": {"anions_around": 7.125, "median_bond_angstrom": 2.332}, "Ti": {"anions_around": 5.188, "median_bond_angstrom": 1.947}}, "largest_force_left_ev_angstrom": 0.051, "structure_from_learned_potential": {"lattice_angstrom": [[11.114, 0.0, 0.0], [0.0, 11.114, 0.0], [0.0, 0.0, 11.114]], "sites_fractional": [["Tb", 0.0811, 0.9641, 0.341], ["O", 0.5011, 0.8514, 0.0045], ["O", 0.8964, 0.9549, 0.6732], ["Ti", 0.8065, 0.3024, 0.2111], ["Ti", 0.3302, 0.1605, 0.2531], ["O", 0.1418, 0.3072, 0.4661], ["N", 0.6147, 0.9193, 0.7437], ["Ti", 0.2153, 0.4829, 0.1621], ["O", 0.9533, 0.9077, 0.1578], ["O", 0.7089, 0.8833, 0.5375], ["O", 0.3838, 0.9712, 0.6822], ["O", 0.3554, 0.4526, 0.5058], ["O", 0.1456, 0.634, 0.1053], ["N", 0.915, 0.6764, 0.0928], ["Ti", 0.5077, 0.0111, 0.0879], ["Tb", 0.4171, 0.3382, 0.6476], ["Ti", 0.92, 0.6822, 0.428], ["O", 0.2835, 0.5198, 0.7439], ["Tb", 0.9614, 0.4, 0.4794], ["Ti", 0.2799, 0.3752, 0.3901], ["N", 0.0705, 0.7506, 0.3457], ["Tb", 0.0808, 0.617, 0.7223], ["Ti", 0.7936, 0.6139, 0.2196], ["Ti", 0.4608, 0.8961, 0.8219], ["O", 0.9771, 0.2418, 0.8597], ["O", 0.0298, 0.4297, 0.6832], ["O", 0.6373, 0.9881, 0.1687], ["Ti", 0.2715, 0.4388, 0.9026], ["N", 0.5837, 0.3392, 0.0123], ["O", 0.6966, 0.6832, 0.7381], ["N", 0.2684, 0.3216, 0.2062], ["O", 0.1406, 0.0871, 0.0145], ["Ti", 0.2219, 0.9428, 0.6222], ["Ti", 0.7176, 0.4326, 0.9791], ["N", 0.9434, 0.2181, 0.6029], ["Ti", 0.1938, 0.936, 0.0216], ["O", 0.875, 0.0019, 0.9157], ["N", 0.7892, 0.455, 0.1313], ["N", 0.3496, 0.4877, 0.0437], ["Ti", 0.1125, 0.1973, 0.5929], ["Tb", 0.7201, 0.934, 0.3448], ["O", 0.7428, 0.7937, 0.9796], ["Tb", 0.6873, 0.5586, 0.5762], ["Ti", 0.3934, 0.8887, 0.3585], ["Ti", 0.6056, 0.7247, 0.0354], ["Ti", 0.4447, 0.3622, 0.1158], ["O", 0.4033, 0.3109, 0.8521], ["Ti", 0.796, 0.6613, 0.8676], ["N", 0.8738, 0.4997, 0.8825], ["N", 0.6252, 0.6718, 0.1917], ["Ti", 0.906, 0.369, 0.7652], ["Ti", 0.7674, 0.8321, 0.6775], ["Ti", 0.3914, 0.6212, 0.6745], ["O", 0.6031, 0.3538, 0.5237], ["Ti", 0.6924, 0.2514, 0.6383], ["O", 0.3877, 0.7322, 0.3088], ["N", 0.4961, 0.4343, 0.2662], ["O", 0.8004, 0.4049, 0.6312], ["O", 0.1068, 0.0482, 0.5234], ["O", 0.0519, 0.4296, 0.1247], ["N", 0.3991, 0.2284, 0.3925], ["O", 0.122, 0.5408, 0.9024], ["N", 0.0705, 0.8522, 0.948], ["N", 0.7396, 0.2692, 0.8337], ["N", 0.9138, 0.7591, 0.8064], ["O", 0.8947, 0.0141, 0.3948], ["N", 0.8484, 0.5418, 0.371], ["O", 0.4345, 0.1799, 0.1183], ["O", 0.575, 0.6288, 0.4376], ["Ti", 0.0278, 0.8998, 0.7817], ["N", 0.5496, 0.1836, 0.6978], ["O", 0.3938, 0.9889, 0.2242], ["Ti", 0.9066, 0.8637, 0.0098], ["Ti", 0.9996, 0.5435, 0.0191], ["O", 0.4223, 0.7443, 0.7842], ["O", 0.2602, 0.911, 0.4479], ["O", 0.6761, 0.2395, 0.2923], ["O", 0.328, 0.9712, 0.9241], ["O", 0.8192, 0.7657, 0.3185], ["O", 0.867, 0.2087, 0.0829], ["O", 0.1699, 0.1157, 0.2631], ["O", 0.1355, 0.0394, 0.7436], ["O", 0.2443, 0.2416, 0.6808], ["O", 0.5189, 0.948, 0.4439], ["Ti", 0.5759, 0.011, 0.6092], ["Ti", 0.5494, 0.31, 0.3712], ["O", 0.064, 0.5872, 0.5121], ["N", 0.2268, 0.5298, 0.3212], ["O", 0.6437, 0.5832, 0.9518], ["N", 0.7142, 0.1117, 0.5493], ["Ti", 0.5049, 0.6101, 0.3012], ["O", 0.8473, 0.7015, 0.5725], ["Ti", 0.5639, 0.2303, 0.8751], ["Ti", 0.8527, 0.1648, 0.9219], ["Ti", 0.0625, 0.7534, 0.1749], ["Tb", 0.2576, 0.1542, 0.8596], ["N", 0.1341, 0.8177, 0.6803], ["O", 0.1894, 0.3127, 0.9571], ["O", 0.5179, 0.5207, 0.678], ["O", 0.9364, 0.2935, 0.3014], ["Tb", 0.0792, 0.2341, 0.1307], ["O", 0.1865, 0.8735, 0.1741], ["O", 0.5493, 0.0809, 0.936], ["Ti", 0.8798, 0.0705, 0.551], ["Ti", 0.1928, 0.6546, 0.427], ["O", 0.3032, 0.6871, 0.5509]]}, "structure_after_r2scan": {"lattice_angstrom": [[10.984, -0.086, 0.161], [-0.086, 11.3, -0.121], [0.161, -0.121, 10.93]], "sites_fractional": [["Tb", 0.0835, 0.967, 0.3402], ["O", 0.4908, 0.8364, 0.9962], ["O", 0.8949, 0.9529, 0.6761], ["Ti", 0.7987, 0.3029, 0.2072], ["Ti", 0.3216, 0.1651, 0.2451], ["O", 0.145, 0.3196, 0.4572], ["N", 0.6108, 0.9154, 0.752], ["Ti", 0.2213, 0.4934, 0.1567], ["O", 0.9446, 0.9088, 0.1628], ["O", 0.7005, 0.8724, 0.5405], ["O", 0.3842, 0.9632, 0.6836], ["O", 0.3688, 0.4514, 0.5098], ["O", 0.1512, 0.6393, 0.1034], ["N", 0.9144, 0.6714, 0.0942], ["Ti", 0.5027, 0.0014, 0.0757], ["Tb", 0.4237, 0.3262, 0.6467], ["Ti", 0.9223, 0.6852, 0.4277], ["O", 0.3009, 0.5018, 0.7302], ["Tb", 0.9576, 0.4067, 0.4724], ["Ti", 0.2942, 0.3806, 0.3835], ["N", 0.0702, 0.756, 0.3383], ["Tb", 0.1277, 0.6075, 0.693], ["Ti", 0.7814, 0.6143, 0.2295], ["Ti", 0.4548, 0.8734, 0.812], ["O", 0.9792, 0.2477, 0.856], ["O", 0.0395, 0.427, 0.6746], ["O", 0.6139, 0.9491, 0.1721], ["Ti", 0.2758, 0.4413, 0.8949], ["N", 0.5866, 0.3396, 0.0137], ["O", 0.6954, 0.681, 0.7434], ["N", 0.2654, 0.3296, 0.2043], ["O", 0.1424, 0.0911, 0.0189], ["Ti", 0.2177, 0.952, 0.6283], ["Ti", 0.7158, 0.4406, 0.9844], ["N", 0.9346, 0.2241, 0.6033], ["Ti", 0.195, 0.9416, 0.0194], ["O", 0.8799, 0.0067, 0.9205], ["N", 0.7793, 0.4552, 0.1395], ["N", 0.3553, 0.4901, 0.0401], ["Ti", 0.1096, 0.2168, 0.5849], ["Tb", 0.7211, 0.935, 0.3479], ["O", 0.7359, 0.7923, 0.0032], ["Tb", 0.6951, 0.5605, 0.5721], ["Ti", 0.3947, 0.9046, 0.3563], ["Ti", 0.5952, 0.726, 0.0579], ["Ti", 0.4414, 0.3615, 0.1121], ["O", 0.4108, 0.3059, 0.8525], ["Ti", 0.7902, 0.6635, 0.877], ["N", 0.8711, 0.5024, 0.8837], ["N", 0.6043, 0.6638, 0.2185], ["Ti", 0.9088, 0.3739, 0.7629], ["Ti", 0.762, 0.831, 0.6842], ["Ti", 0.4167, 0.5976, 0.6385], ["O", 0.6113, 0.3395, 0.5179], ["Ti", 0.7029, 0.2444, 0.6323], ["O", 0.3745, 0.7446, 0.327], ["N", 0.4942, 0.4284, 0.2716], ["O", 0.8039, 0.4102, 0.6293], ["O", 0.0987, 0.0607, 0.5338], ["O", 0.0534, 0.4402, 0.1237], ["N", 0.3935, 0.2282, 0.3898], ["O", 0.1327, 0.5445, 0.8922], ["N", 0.071, 0.8501, 0.9543], ["N", 0.7438, 0.2687, 0.8272], ["N", 0.8971, 0.7749, 0.8245], ["O", 0.898, 0.0133, 0.3965], ["N", 0.8326, 0.5462, 0.3782], ["O", 0.4207, 0.1832, 0.102], ["O", 0.5282, 0.6251, 0.4793], ["Ti", 0.0243, 0.8945, 0.7851], ["N", 0.5558, 0.1736, 0.6982], ["O", 0.3851, 0.0003, 0.2209], ["Ti", 0.8981, 0.8701, 0.0107], ["Ti", 0.004, 0.5475, 0.0135], ["O", 0.4249, 0.7267, 0.7502], ["O", 0.26, 0.9252, 0.4492], ["O", 0.6681, 0.2239, 0.2795], ["O", 0.3463, 0.9791, 0.9335], ["O", 0.8164, 0.7633, 0.3208], ["O", 0.8652, 0.2145, 0.0779], ["O", 0.16, 0.1263, 0.2645], ["O", 0.1394, 0.0267, 0.7655], ["O", 0.2439, 0.2298, 0.6777], ["O", 0.5203, 0.9615, 0.4439], ["Ti", 0.5775, 0.0089, 0.6138], ["Ti", 0.5492, 0.3027, 0.3665], ["O", 0.0635, 0.5841, 0.4871], ["N", 0.2721, 0.5427, 0.3139], ["O", 0.639, 0.5879, 0.9699], ["N", 0.7206, 0.1002, 0.5496], ["Ti", 0.4753, 0.6031, 0.3242], ["O", 0.8544, 0.7068, 0.5768], ["Ti", 0.5747, 0.2256, 0.8785], ["Ti", 0.8534, 0.1667, 0.9158], ["Ti", 0.0589, 0.7588, 0.164], ["Tb", 0.2647, 0.1559, 0.8649], ["N", 0.1283, 0.8216, 0.6697], ["O", 0.1897, 0.3186, 0.9525], ["O", 0.5338, 0.5003, 0.6861], ["O", 0.9294, 0.2979, 0.298], ["Tb", 0.0753, 0.2442, 0.1298], ["O", 0.1865, 0.8816, 0.171], ["O", 0.5909, 0.0872, 0.9582], ["Ti", 0.8908, 0.0682, 0.5562], ["Ti", 0.2033, 0.6676, 0.4078], ["O", 0.2773, 0.6661, 0.5559]]}, "run_times": ["r²SCAN and HSE06 on the channel's crystal in our DFT code (4 atoms): 11 s on 16 vCPUs (Intel Xeon).", "melt, quench and vibrations of the glass with PET-MAD, 6 runs (106 atoms): 1,986 to 2,286 s each on 4 vCPUs (AMD EPYC).", "r²SCAN relaxation of the glass in our DFT code, 6 runs (106 atoms): 221 to 423 s each on 16 vCPUs (Intel Xeon).", "levels of the glass in our DFT code, once with HSE06 and twice with dielectric-dependent PBE0, 6 runs (106 atoms): 435 to 721 s each on 16 vCPUs (Intel Xeon).", "melt and quench of the insulator on the channel with PET-MAD, 10 runs (282 atoms): 935 to 2,429 s each on 16 vCPUs (AMD EPYC, Intel Xeon).", "r²SCAN relaxation of the stack in our DFT code, 10 runs (372 atoms): 418 to 1,130 s each on 16 vCPUs (Intel Xeon)."]}